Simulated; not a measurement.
{"formula": "CaIr2Al4", "space_group": "Pnma", "property": "Bader charges", "method": {"name": "r²SCAN, with Bader's analysis of the density", "program": "our DFT code", "known_error": "In our tests on over 100 crystals, our DFT code's and VASP's mean charges of an element differed by 0.01 e in the median, and by about 0.3 e at most, in perchlorates, where our DFT code's match a calculation with all the electrons."}, "notes": ["Sites are numbered by element in the order of the structure's list, and are given only where an element's atoms differ by 0.05 e or more.", "A Bader charge is not an oxidation state: in a salt it's usually smaller, and in an alloy it also counts how the atoms share the space.", "Our own script averages the atoms' charges, and gives any maximum of the density on a bond between two like atoms of a non-metal or metalloid to those atoms.", "Electrons between the atoms, as in an electride, count as an atom's unless the density has a maximum there.", "The values leave out spin–orbit coupling."], "values": {"mean_charges_e": {"Ca": 1.33, "Ir": -3.99, "Al": 1.66}, "charges_of_unlike_sites_e": {"Ir1": -4.16, "Ir2": -3.81, "Al1": 1.87, "Al2": 1.51, "Al3": 1.84, "Al4": 1.43}, "mean_basin_volumes_Å3": {"Ca": 12.5, "Ir": 36.8, "Al": 8.8}}, "structure": {"cell": {"a": 17.039, "b": 4.272, "c": 6.661}, "sites": [["Ca", "4c", 0.143, 0.25, 0.0328], ["Ir", "4c", 0.2119, 0.25, 0.5601], ["Ir", "4c", 0.4632, 0.25, 0.7476], ["Al", "4c", 0.0671, 0.25, 0.4879], ["Al", "4c", 0.2964, 0.25, 0.2551], ["Al", "4c", 0.3169, 0.25, 0.8517], ["Al", "4c", 0.4708, 0.25, 0.3635]], "relaxed_in": "r²SCAN", "starting_structure": "a calculated one from the Alexandria database"}, "ground_state": {"method": "r²SCAN", "program": "our DFT code", "energy_above_hull_meV_per_atom": 127, "magnetic_order": "none"}, "run_times": {"this_property": ["Our DFT code, r²SCAN single point with Bader charges (28 atoms, 192 k-points): 37 s on 16 vCPUs (Intel Xeon)."]}}